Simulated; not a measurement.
{"formula": "CaLaFeMoO6", "space_group": "Pc", "property": "orbital make-up of the electronic states", "method": {"name": "r²SCAN+U (U = 2.5 eV on Fe and 2.7 eV on Mo), with Löwdin's projections of the states", "program": "our DFT code", "known_error": "In our tests on eleven compounds of Cr to Ni, VASP's U, which acts on other orbitals than our DFT code's, gave the d states 1 to 9 points more of the valence edge, in one made the lowest empty state another band's, and moved the d states' centre up by up to 0.4 eV and the anion's p down by up to 0.6 in the five where those were compared, while another choice of orbitals often changes a share by 10 to 60% of itself."}, "notes": ["Our DFT code projects the states on free atoms' orbitals, made orthogonal by Löwdin's method, and our own script averages over energy, so counts and shares are approximate.", "A shell's centre is the mean energy of the middle 80% of its filled states, over all its element's atoms, and its marks are the means around their 10% and 90% points. Its count includes its share of the bonds, so a formally empty shell has one too.", "What a shell has below the lowest energy that is counted, as in the 2s bands of N, O and F, is left out, so its count can be short.", "Energies are from the valence-band top, and states are counted down to −12 eV. A shell may have gaps between its marks, so its centre is a mean and needn't be a level. Weight in a distant band can pull a mark far out, and the centre too.", "The U lowers the filled states of the shell that it acts on and raises the empty ones, so these figures depend on its size.", "The shares of the highest filled and the lowest empty state are means over any states that are degenerate with them. Those within 0.3 eV can differ, since a flatter band nearby can outweigh that state.", "The rest of the states lies in shells that aren't named, such as most elements' outer s, or in no orbital, as between the atoms. Most metals' empty p shells aren't projected on, so their neighbours' counts and shares take in part of that weight.", "The empty d shell of Ca is projected on for the shares, and not for the counts.", "The d shells of Ca and La are wide enough to take in part of the neighbours' states, so their weight in the filled states can be too high.", "The f shell of La is empty in the free atom, so its count is mixed in from other states, and its weight in the filled states depends much on the projection.", "The remaining notes are on the crystal's structure and ground state.", "The gap in r²SCAN+U may be too narrow, but a U on Mo or W can also open a gap in a crystal that is really a metal.", "r²SCAN+U can choose the wrong magnetic order, or give one to a crystal that really has none."], "caution": "The crystal's structure or ground state is in some doubt; see the notes after the results.", "values": {"filled_shells": {"La 5d": {"electrons_per_atom": 1.2, "centre_eV": -4.34, "lower_mark_eV": -6.2, "upper_mark_eV": -2.5}, "La 4f": {"electrons_per_atom": 0.2, "centre_eV": -3.29, "lower_mark_eV": -5.4, "upper_mark_eV": -1.5}, "Fe 3d": {"electrons_per_atom": 5.7, "centre_eV": -6.67, "lower_mark_eV": -7.9, "upper_mark_eV": -2.7}, "Mo 4d": {"electrons_per_atom": 3.7, "centre_eV": -4.1, "lower_mark_eV": -6.4, "upper_mark_eV": -0.3}, "O 2p": {"electrons_per_atom": 5.0, "centre_eV": -3.8, "lower_mark_eV": -6.1, "upper_mark_eV": -2.1}}, "shares_within_0.3_eV_of_the_valence_band_top_percent": {"Mo 4d": 47, "O 2p": 43, "Fe 3d": 3, "La 5d": 2, "Ca 3d": 1, "La 4f": 1, "the rest": 3}, "shares_within_0.3_eV_of_the_conduction_band_bottom_percent": {"Mo 4d": 42, "Fe 3d": 35, "O 2p": 17, "La 5d": 2, "La 4f": 1, "Ca 3d": 1, "the rest": 2}, "shares_of_the_highest_filled_state_percent": {"Mo 4d": 46, "O 2p": 46, "Fe 3d": 2, "La 5d": 2, "Ca 3d": 1, "La 4f": 1, "the rest": 2}, "shares_of_the_lowest_empty_state_percent": {"Mo 4d": 45, "Fe 3d": 34, "O 2p": 15, "La 5d": 1, "La 4f": 1, "Ca 3d": 1, "the rest": 3}, "other_spins_edge_below_the_valence_band_top_eV": 1.22, "other_spins_edge_above_the_conduction_band_bottom_eV": 1.27, "top_and_bottom_have_opposite_spins": false}, "structure": {"cell": {"a": 5.534, "b": 5.641, "c": 9.513, "beta": 124.9}, "sites": [["Ca", "2a", 0, 0.2004, 0], ["La", "2a", 0.4712, 0.2892, 0.4962], ["Fe", "2a", 0.2345, 0.2504, 0.7492], ["Mo", "2a", 0.7338, 0.2493, 0.2478], ["O", "2a", 0.0776, 0.0343, 0.2958], ["O", "2a", 0.3837, 0.4596, 0.1993], ["O", "2a", 0.4875, 0.0373, 0.7067], ["O", "2a", 0.578, 0.2699, 1.0005], ["O", "2a", 0.9038, 0.2242, 0.498], ["O", "2a", 0.9796, 0.4588, 0.7949]], "relaxed_in": "r²SCAN+U (U = 2.5 eV on Fe and 2.7 eV on Mo)", "starting_structure": "a calculated one from the Materials Project"}, "ground_state": {"method": "r²SCAN+U", "program": "our DFT code", "energy_above_hull_meV_per_atom": 17, "magnetic_order": "ferrimagnetic"}, "notes_on_the_results": {"notes": ["The remaining notes are on the crystal's structure and ground state.", "The electrons with a U may settle in several states, and this is the lowest that a search found in this cell."]}, "run_times": {"this_property": ["Our DFT code, r²SCAN+U single point with density of states, 2 runs (20 atoms, 120 k-points, 700-point k-mesh for the density of states, spin-polarised): 2.7 to 3.0 min each on 16 vCPUs (AMD EPYC).", "Of these, the runs added for the analysis of the shells (methods run: r²SCAN+U) used 43 vCPU-minutes.", "Of these, the runs added for the analysis of the band edges (methods run: r²SCAN+U) used 49 vCPU-minutes.", "A calculation may also rest on runs that weren't added for it."]}}